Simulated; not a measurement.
{"formula": "LaAuAsO", "space_group": "P4/nmm", "property": "electric field gradients and quadrupole couplings", "method": {"name": "r²SCAN", "program": "dft", "known_error": "These runs use's own PAW data, which differ from the ground state's."}, "notes": ["The gradients are for atoms at rest. Vzz is the tensor's principal value of largest size. A coupling is the size of eQVzz/h, for the isotope's tabulated quadrupole moment Q (Stone, IAEA, INDC(NDS)-0833, 2021).", "Spin–orbit coupling is left out, which can move the gradients at and beside Au. In our tests it moved some heavy elements' by next to nothing, and Bi's in Bi₂Se₃ by over half."], "caution": "Some of these results are doubtful; see the notes after them.", "structure": {"origin_choice": 2, "cell": {"a": 4.212, "c": 8.802}, "sites": [["La", "2c", 0.25, 0.25, 0.3682], ["Au", "2a", 0.75, 0.25, 0], ["As", "2c", 0.25, 0.25, 0.8195], ["O", "2b", 0.75, 0.25, 0.5]], "relaxed_in": "r²SCAN", "starting_structure": "a calculated one from the Open Quantum Materials Database"}, "values": {"sites": {"La": {"Vzz_1e21_V_per_m2": 11.1, "asymmetry": 0.0, "isotope": "139La", "quadrupole_coupling_size_MHz": 55.2, "highest_NQR_line_MHz": 11.8}, "Au": {"Vzz_1e21_V_per_m2": 2.25, "asymmetry": 0.0, "Vzz_axis": "along c", "isotope": "197Au", "quadrupole_coupling_size_MHz": 29.7, "highest_NQR_line_MHz": 14.9}, "As": {"Vzz_1e21_V_per_m2": -5.71, "asymmetry": 0.0, "isotope": "75As", "quadrupole_coupling_size_MHz": 42.9, "highest_NQR_line_MHz": 21.5}, "O": {"Vzz_1e21_V_per_m2": 0.49, "asymmetry": 0.0, "isotope": "17O", "quadrupole_coupling_size_MHz": 0.302, "highest_NQR_line_MHz": 0.091}}}, "ground_state": {"method": "r²SCAN", "program": "dft", "energy_above_hull_meV_per_atom": 89, "magnetic_order": "none"}, "notes_on_the_results": {"notes": ["By Löwdin's projections in the DFT code, Au's d orbitals hold 9.63 electrons, and dxy + dx²−y² − (dxz + dyz)/2 − dz² is +0.06, with z along the axis of Vzz. These counts move charge from anions to cations, so they compare only between sites with like neighbours, and to about 0.03 electron. A positive imbalance makes Vzz more positive, but uneven p orbitals, which aren't counted, often outweigh it.", "The gradient at Au is less sure than the known error says. Those of linear gold(I) were 11 to 38% too small, and those of square-planar gold(III) up to 1.9 mm/s off, most of all where the measured one is near zero.", "At La, As and O, a coarser mesh of k-points may change the gradient by up to a quarter, or by 0.04 × 10²¹ V/m² where it is small."]}, "run_times": {"this_property": ["r²SCAN single point with electric field gradients (8 atoms, 2,560 k-points): 1.9 min on 4 vCPUs (Intel Xeon).", "r²SCAN single point with electric field gradients on a coarser k-mesh as a check (8 atoms, 1,210 k-points): 20 s on 4 vCPUs (Intel Xeon).", "r²SCAN single point (8 atoms, 576 k-points): 18 s on 4 vCPUs (AMD EPYC).", "Together these used 10 vCPU-minutes."]}}